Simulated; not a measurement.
{"step": "BBB* → B2* + B*", "face": "RuAl(100)", "about": "Part of a survey of atoms and small clusters of C, B, Si and P, some with N or O, which a precursor or co-reactant might leave in the thermal atomic layer deposition of RuAl on itself. The slab was cut from the crystal at rev-vdW-DF2's lattice (a = 2.993 Å), and is 8.8 Å thick, with its lowest 57% of atoms held and Al outermost. In rev-vdW-DF2 it had the lowest surface energy of 8 endings of 5 low-index faces that aren't polar, each in its smallest cell, at chemical potentials midway between those of the film's equilibria with its two neighbouring solids. In rev-vdW-DF2's tests of this slab with Cl, CO and an adatom, a finer k-mesh than the energies' moved an energy of adsorption by up to 0.02 eV (0.9%), a wider cell (where the site was the same) by 0.02 eV (0.9%), and more held layers by 0.02 eV (1.2%), where the percentages are of those energies' mean size.", "method": "Plane-wave PAW DFT in our DFT code. rev-vdW-DF2 made the structures and vibrations, from starts that learned potentials proposed, and r²SCAN+rVV10, optB88-vdW and RPBE are single points on those structures. optB88-vdW is close kin to rev-vdW-DF2, so their agreement shows little, and RPBE has no dispersion, so it binds large fragments too weakly. A star marks what is adsorbed. Each fragment is alone in its cell on a clean face, where a film that grows is crowded and rough. Energies are electronic, with no zero-point energy unless they say so. The slab is Al48Ru36, with its lowest 48 atoms held, in a cell of 1.07 nm² by 22.5 Å, with a dipole correction. Its k-mesh is 2×2 shifted for structures and 3×3 for energies, which are extrapolated from a Gaussian smearing of 0.2 eV. Each energy had a search for lower electronic states. rev-vdW-DF2's also tested for a magnet, and the other methods have spin only where it found one. Wavenumbers are with the slab held still, so by the reduced mass the stretch of a bond to one of its atoms is too low, by up to about half where that atom is much the lighter. Reactants and products are each at their lowest found, and apart, from runs that aren't among those timed here. Atoms count as bonded within 1.22 times the sum of their covalent radii plus 0.1 Å, and hollows of different stacking aren't told apart.", "search": "The learned potential PET-MAD began 18 scans and 40 guesses with the bonds half made, and refined the lowest, which it also tried at 24 other places. Another learned potential climbed from 32 copies of the lowest tops. DFT tried 2 of the lowest paths, and a lower one may exist. Moves between sites and conformers are taken to be faster than the step. One calculator jumped between all these structures, which is the likely cause of any warning on its trajectory's energy.", "known_errors": ["Against 15 barriers of small molecules on Ru, Rh, Ir and NiAl, derived from measurements (three are those of functionals that match molecular beams, one of them RPBE), the mean absolute error was 0.41 eV (46% of the mean size) in rev-vdW-DF2, 0.50 (55%) in r²SCAN+rVV10, 0.35 (39%) in optB88-vdW and 0.16 (18%) in RPBE. On average rev-vdW-DF2 put the 7 from the gas 0.56 eV (77%) too low, the 5 splittings on the surface 0.29 eV (31%) too low and the 3 recombinations 0.28 eV (22%) too high. In rev-vdW-DF2, 29 differences between them of over 0.2 eV (0.87 on average) were 58% off, and 86% had the right sign. So rev-vdW-DF2 missed our pass mark (0.2 eV and 25%, with differences under 50% off and 85% right in sign). RPBE met it. Trends between faces are barely tested. No measured case had a halogen, a precursor or a large ligand, or was on Mo or a silicide.", "No measured case had B, Si, P, a bare cluster or a C–C scission, and the error in an energy of formation grows with each atom.", "A random 162 steps were searched again on PET-MAD alone, about three times as hard and from another seed. In rev-vdW-DF2 its top was over 0.1 eV lower (about 14% of a typical barrier) in 24, and that much higher in 11. Only 10 of the lower ones were converged saddles that lead to the products, and those were at most 0.5 eV lower.", "As a test of the program alone, VASP made r²SCAN+rVV10 single points on the same structures for 1099 steps of smaller fragments without spin. Its barriers differed from our DFT code's by a mean 0.004 eV (0.6% of their mean size), and by at most 0.03."], "outcome": "The top is a saddle that was converged on DFT's forces, with a negative curvature along its mode. DFT relaxations from its two sides gave the structures before and after it. Those could stop at 0.05 eV/Å, so either may be a shelf and no true minimum.", "top_above_the_reactants_eV": {"rev-vdW-DF2": 1.88, "r²SCAN+rVV10": 1.98, "optB88-vdW": 1.91, "RPBE": 1.96, "range": "0.10 eV, 5% of their mean size (0.10 eV without RPBE)"}, "reaction_energy_eV": {"rev-vdW-DF2": 1.85, "r²SCAN+rVV10": 2.01, "optB88-vdW": 1.86, "RPBE": 1.81, "range": "0.20 eV, 11% of their mean size (0.16 eV without RPBE)", "signs": "agree"}, "rates": {"about": "By transition-state theory, at kT/h over the highest in free energy of the top and the two sides, with no tunnelling, diffusion or count of equivalent paths. Where two fragments meet, a constant is per site, and is to be multiplied by both coverages. The adsorbate's atoms vibrate harmonically on a rigid slab, with imaginary modes and those under 50 cm⁻¹ raised to that, which understates the entropy of what is loosely bound.", "°C": [200, 300, 400], "forward": {"rev-vdW-DF2_zero_point_change_to_the_top_eV": -0.03, "rev-vdW-DF2_prefactor_over_the_top_at_300_°C_per_s": "5.3e+12", "log10_rate_constant_per_s": {"rev-vdW-DF2": [-7.1, -3.6, -1.2], "r²SCAN+rVV10": [-8.3, -4.5, -1.9], "optB88-vdW": [-7.3, -3.8, -1.3], "RPBE": [-8.0, -4.3, -1.8], "range": [1.2, 0.9, 0.7], "range_without_RPBE": [1.2, 0.9, 0.7]}}, "backward": {"rev-vdW-DF2_zero_point_change_to_the_top_eV": -0.01, "rev-vdW-DF2_prefactor_over_the_top_at_300_°C_per_s": "5.7e+12", "log10_rate_constant_per_s": {"rev-vdW-DF2": [12.5, 12.6, 12.6], "r²SCAN+rVV10": [13.0, 13.1, 13.1], "optB88-vdW": [12.3, 12.4, 12.5], "RPBE": [11.2, 11.5, 11.7], "range": [1.8, 1.6, 1.4], "range_without_RPBE": [0.7, 0.7, 0.6]}}}, "in_rev-vdW-DF2": {"apart": {"BBB*": "B to 4 Al and 1 Ru (×2); B to 2 Al", "B*": "B to 4 Al and 1 Ru", "B2*": "B to 2 Al and 1 Ru; B to 4 Al and 1 Ru"}, "along_the_path": {"before": {"eV_against_the_top_on_the_structures_mesh": -1.9, "parting_B2–B3_Å": 1.59, "bonded": "B to 4 Al and 1 Ru (×2); B to 2 Al"}, "top": {"eV_against_the_top_on_the_structures_mesh": 0.0, "parting_B2–B3_Å": 2.77, "bonded": "B to 2 Al and 2 Ru; B to 2 Al and 1 Ru; B to 4 Al and 1 Ru"}, "after": {"eV_against_the_top_on_the_structures_mesh": -0.07, "parting_B2–B3_Å": 3.25, "bonded": "B to 2 Al and 1 Ru; B to 4 Al and 1 Ru (×2)"}}, "at_the_top": {"bonds_to_the_slab_Å": {"B1–Al(s)": [1.98, 2.0], "B1–Ru(s)": [2.19, 2.59], "B2–Al(s)": [2.15, 2.25], "B2–Ru(s)": [2.3], "B3–Al(s)": [2.1, 2.14, 2.2, 2.27], "B3–Ru(s)": [2.17]}, "own_bonds_Å": {"B1–B2": 1.58}, "bader_charge_e": -3.97, "bader_charges_e": {"B1": -1.23, "B2": -0.88, "B3": -1.86}, "work_function_eV": {"clean": 3.36, "with_it": 4.2}, "d_band_centre_of_the_bonded_atoms_when_clean_eV": -1.24, "largest_move_of_a_slab_atom_Å": 0.53, "wavenumbers_cm-1": "145 292 356 383 392 414 551 770 1029", "structure_Å": "B1 0.00 0.00 0.79; B2 1.17 1.04 1.04; B3 3.58 -0.29 0.82; Ru(s) 0.93 1.32 -1.23; Ru(s) -0.69 -1.02 -1.01; Al(s) 1.64 -1.02 0.27; Al(s) -1.43 1.24 0.21; Al(s) 3.00 1.82 0.23; Ru(s) 3.38 -0.23 -1.34; Al(s) 5.52 0.16 0.14; Al(s) 3.90 -2.35 0.12"}}, "notes": ["In r²SCAN+rVV10 the top lies below the reactants or the products, so the barrier is only the rise to the higher of those."], "doubts": ["Some of these results are doubtful; see the notes after them."], "notes_on_the_results": {"doubts": ["On a rigid slab the saddle has no imaginary mode, so its lowest one is left out of the rates."]}, "run_times": ["a search for a fragment's poses with the learned potential PET-MAD (87 atoms): 283 s on 16 vCPUs (AMD EPYC).", "a search for a step's saddles with the learned potential PET-MAD (87 atoms): 1,378 s on 16 vCPUs (AMD EPYC).", "rev-vdW-DF2 search for a saddle and its ends in our DFT code, with the learned potential PET-MAD choosing the steps (87 atoms): 614 s on 16 vCPUs (Intel Xeon).", "rev-vdW-DF2 relaxation of a slab in our DFT code (84 atoms): 28 s on 16 vCPUs (AMD EPYC).", "rev-vdW-DF2 single point on a slab in our DFT code, with a search for lower electronic states, 3 runs (84 to 87 atoms): 15 to 194 s each on 16 vCPUs (AMD EPYC).", "r²SCAN+rVV10 single point on a slab in our DFT code, with a search for lower electronic states, 2 runs (84 to 87 atoms): 109 to 132 s each on 16 vCPUs (AMD EPYC).", "optB88-vdW single point on a slab in our DFT code, with a search for lower electronic states, 2 runs (84 to 87 atoms): 25 to 38 s each on 16 vCPUs (AMD EPYC).", "RPBE single point on a slab in our DFT code, with a search for lower electronic states, 2 runs (84 to 87 atoms): 26 to 29 s each on 16 vCPUs (AMD EPYC).", "searches for saddles and their ends with a learned potential, and not DFT (87 atoms): 32 s on one shared H100.", "rev-vdW-DF2 force constants of an adsorbate by finite differences in our DFT code (87 atoms): 179 s on 16 vCPUs (AMD EPYC)."]}